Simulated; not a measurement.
{"formula": "SbSeI", "space_group": "Pnma", "property": "an insulator's gap by GW with its levels iterated, and r²SCAN's screening held", "method": {"name": "evGW₀, starting from the crystal as relaxed in r²SCAN+rVV10", "program": "VASP 6.6.1; our DFT code", "as_run": ["evGW₀, by VASP on top of our DFT code's G₀W₀, on the structure that r²SCAN+rVV10 relaxed in our DFT code, without spin–orbit coupling or phonons. The levels in G are iterated, while the orbitals and the screening stay r²SCAN's."], "by_quantity": ["band gap, least direct gap: evGW₀"], "in_general": "The quasiparticle levels are put back into the Green's function until they reproduce themselves, while the orbitals and the screening stay r²SCAN's. That suits s and p semiconductors, and fails where r²SCAN's bands are poor. Spin–orbit coupling and phonons are left out. On nine simple solids it missed measured gaps, with phonons' effect removed, by 0.1 eV on average and 0.4 at worst. Our DFT code calculates the first step and VASP the further cycles. Our own scripts extrapolate the first step in plane waves and k-points, add the cycles' change, and interpolate onto denser bands."}, "notes": ["evGW₀, by VASP on top of our DFT code's G₀W₀, on the structure that r²SCAN+rVV10 relaxed in our DFT code, without spin–orbit coupling or phonons. The levels in G are iterated, while the orbitals and the screening stay r²SCAN's.", "Spin–orbit coupling on I and Sb can narrow the gap by tenths of an eV or more where their p or d states form a band edge, above all a degenerate one."], "structure": {"cell": {"a": 8.835, "b": 4.141, "c": 10.497}, "sites": [["Sb", "4c", 0.1154, 0.25, 0.1293], ["Se", "4c", 0.3357, 0.25, 0.4537], ["I", "4c", 0.015, 0.25, 0.6741]], "relaxed_in": "r²SCAN+rVV10", "starting_structure": "a measured one from the Crystallography Open Database"}, "values": {"band_gap_by_evGW₀_in_eV": 2.27, "least_direct_gap_by_evGW₀_in_eV": 2.32}, "notes_on_the_results": {"notes": ["Band gap by evGW₀: 2.27 eV, indirect, from a point near k = (0, 0, 0.43) to the zone-boundary point k = (0.5, 0, 0.5). The least direct gap is 2.32 eV, at a point near k = (0.27, 0, 0.36). Other k-points, in another valley or along a flat band, lie so near an edge in energy that whether the gap is direct is too close to tell. Here k is in the reciprocal axes of the conventional cell.", "Between the two edge states r²SCAN gives a gap of 1.65 eV, one step of GW from it gives 2.17 and evGW₀ gives 2.27.", "One step keeps only the share Z of the correction, 0.76 at the top and 0.78 at the bottom, and iterating the levels restores part of the rest.", "Convergence: the first step is our DFT code's, extrapolated in its k-mesh and basis, with a remainder that is fitted to higher cutoffs in small cells. What the cycles add to it is VASP's, on 6 k-points with the screening cut off at 100 eV. The numerical error is about ±0.09 eV, its largest part from the first step's extrapolations."], "on_the_method": {"caveats": ["The numerical error is about ±0.09 eV, its largest part from the first step's extrapolations."], "uncertainty_of_the_calculation": {"band gap": "0.09 eV"}}}, "run_times": {"this_calculation": ["Our DFT code, G₀W₀@r²SCAN quasiparticle energies with their ground state, 3 runs (12 atoms): from 2.8 min (2 k-points, 968 bands, 100 eV screening cutoff) to 15 min (8 k-points, 968 bands, 100 eV screening cutoff) on 4 vCPUs (Intel Xeon), summing to 22 min.", "Our DFT code, G₀W₀@r²SCAN quasiparticle energies with their ground state, 3 runs (12 atoms): from 2.6 min (2 k-points, 1,956 bands, 165 eV screening cutoff) to 14 min (2 k-points, 3,764 bands, 260 eV screening cutoff) on 16 vCPUs, summing to 29 min.", "Our DFT code, r²SCAN+rVV10 single point with band energies, 2 runs (12 atoms, 36 k-points): 14 s (bands at 2 k-points) and 35 s (bands at 9 k-points) on 4 vCPUs."]}}